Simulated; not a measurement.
{"formula": "Ta2Co2Pd", "space_group": "P4/mbm", "property": "magnetic ground state among collinear orders", "method": {"name": "r²SCAN", "program": "dft", "known_error": "On metals of V to Ni other than oxides and halides in our tests, it told rightly whether a magnet has a net moment or is an antiferromagnet in 82 of 96, made strong magnets' net moments 14% too large on average, and gave moments to 13 of 22 that have no magnetic order. Its competing phases and elements may have used any of our builds. Put on one zero, their energies agreed within 0.13 meV per atom in nine of ten, but about one magnetic run in fifty ended in another state."}, "notes": ["The moments are spins alone, and a site's is that within a sphere whose radius is about 0.4 of its atom's shortest bond.", "The values with spin–orbit coupling rest on a further run, with no atom moved and the spins started along c. All the others leave it out.", "r²SCAN puts the magnetic metals Cr, Fe and Co too low in energy beside many of their compounds, so one that has been made can seem unstable, most of all where that element is among its competing phases.", "Plain r²SCAN's moments in the antiferromagnetic metals that we tested were about right where the measured ones are large, but 1 to 2 μB too high where those are about 2 μB or less. Plain r²SCAN also gives moments, small or large, to many metals that have no magnetic order."], "caution": "Some of these results are doubtful; see the notes after them.", "values": {"magnetic_order": "antiferromagnetic", "kind_of_order_is_decided_in_this_method": true, "net_moment_μB_per_formula_unit": 0.0, "site_moments_μB": {"Co": [0.58, -0.58]}, "with_spin_orbit": {"sizes_of_spin_moments_μB": {"Co": 0.56}}, "without_it_on_the_same_k_points": {"sizes_of_spin_moments_μB": {"Co": 0.57}}, "list_of_orders": [{"order": "the ground state's order (spins opposed in none of the Co–Co pairs at 2.54 Å, all at 3.82 Å and none at 5.40 Å)", "energy_meV_per_magnetic_atom": -12.0}, {"order": "spins opposed in none of the Co–Co pairs at 2.54 Å, half at 3.82 Å and all at 5.40 Å (0.4 μB on Co)", "energy_meV_per_magnetic_atom": -6.9}, {"order": "spins opposed in all of the Co–Co pairs at 2.54 Å, half at 3.82 Å and none at 5.40 Å", "energy_meV_per_magnetic_atom": -6.2}, {"order": "spins opposed in half of the Co–Co pairs at 2.54 Å, half at 3.82 Å and half at 5.40 Å (0.3 to 0.6 μB on Co)", "energy_meV_per_magnetic_atom": -6.1}, {"order": "no moments", "energy_meV_per_magnetic_atom": 0}]}, "structure": {"cell": {"a": 6.896, "c": 2.976}, "sites": [["Ta", "4g", 0.169, 0.669, 0], ["Co", "4h", 0.3698, 0.8698, 0.5], ["Pd", "2b", 0, 0, 0.5]], "relaxed_in": "r²SCAN", "starting_structure": "a calculated one from the Alexandria database"}, "ground_state": {"method": "r²SCAN", "program": "dft", "energy_above_hull_meV_per_atom": 57}, "notes_on_the_results": {"notes": ["By their coarse meshes of k-points, the list's energies can be several meV off.", "Spins are parallel out to 2.98 Å, and opposed in all of the Co–Co pairs at 3.82 Å and in none at 3.91 Å. The spins form (100) layers 1.8 Å apart, two up and two down.", "This is the lowest state found from 13 collinear starts. The list's distances and energies, per Co, are from rougher runs with fewer k-points, on the structure relaxed from parallel spins. With the two compared states relaxed and with the full k-points, this state lies 11.0 meV per Co below the state without moments. The list leaves out further states, from −5.6 up."]}}